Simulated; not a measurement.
{"formula": "BaCu3O4", "space_group": "Cmmm", "property": "lattice thermal conductivity", "of": {"temperature_K": 300}, "method": {"name": "the phonons' Boltzmann equation with three-phonon, four-phonon and isotope scattering but none by spins, and wave-like tunnelling between branches, on forces from r²SCAN", "program": "The DFT code, phono3py 4.13 and FourPhonon 1.3, with our own scripts for the force constants", "known_error": "In our test of r²SCAN near 300 K on 44 crystals that are bonded in three dimensions, it lay typically 13% above single crystals' measured values and 50% above polycrystals', and one in ten was off by a factor of 2. None of those was a metal or a magnet, or held hydrogen."}, "notes": ["The crystal is taken as perfectly ordered, and any mixing of its elements on one kind of site, as in a solid solution, would usually lower the conductivity, and greatly if their masses differ widely.", "The conductivity is a mean over directions, for the perfect lattice as it is at 0 K, whether or not that survives to this temperature.", "The force constants were fitted to the forces in 68 randomly displaced supercells, with Born charges found by perturbation theory with PBEsol+U, on the crystal as relaxed in that.", "The forces are those of its antiferromagnetic order at 0 K. Heat that the spins carry is left out, and so is their scattering of phonons. In our test at 300 K, MnF₂, MnO and MnTe, and NiO and Fe₂O₃ with a U, came out at 0.7 to 1.4 times their measured conductivities, but Cr₂O₃ at 3.4 times.", "The strongest bonds set the cubic forces' share, which says little of a loosely held atom.", "The carriers' medians are weighted by the heat that each mode carries, and that of the free path needn't be the product of the other two. These medians follow whichever modes still carry the heat, so more scattering can raise them.", "The carriers' speed along a direction is only its part that way, and the figures that name no direction are of the mean.", "Branches are counted from the lowest at each wavevector.", "The phonons' mesh has 1,170 wavevectors, and a listed mode's share of the heat is that of all its equivalent wavevectors together. The modes nearest Γ also stand for the longer waves that the mesh misses, so their shares, and those of the lowest frequencies, depend on the mesh.", "Tunnelling between branches is in the conductivity, and is left out of the shares of the heat and of the medians. Tunnelling isn't calculated again for any figure in grains, with one isotope or without four-phonon scattering.", "The grains' walls are taken to scatter every phonon.", "The heat capacity and the diffusivity too are the vibrations' alone.", "Wavevectors q are in the reciprocal axes of the conventional cell.", "The remaining notes are on the crystal's structure and ground state.", "r²SCAN can choose the wrong magnetic order, or give one to a crystal that really has none."], "caution": "The crystal's structure or ground state is in some doubt; see the notes after the results.", "structure": {"cell": {"a": 5.508, "b": 10.973, "c": 3.955}, "sites": [["Ba", "2a", 0, 0, 0], ["Cu", "2c", 0.5, 0, 0.5], ["Cu", "4j", 0, 0.2472, 0.5], ["O", "8q", 0.2425, 0.3721, 0.5]], "relaxed_in": "r²SCAN", "starting_structure": "a calculated one from the Materials Project"}, "values": {"conductivity_W_per_m_K": 5.6, "conductivity_by_axis_W_per_m_K": {"a": 7.4, "b": 6.5, "c": 2.8}, "isotopically_pure_conductivity_W_per_m_K": 5.6, "conductivity_in_100_nm_grains_W_per_m_K": 4.4, "lattice_thermal_diffusivity_mm2_per_s": 2.4, "isochoric_heat_capacity_MJ_per_m3_K": 2.31, "heat_carriers": {"median_free_path_nm": 8.6, "median_speed_km_per_s": 2.8, "median_lifetime_ps": 3.9, "percent_of_heat_capacity_that_carries_half_the_heat": 4.3}, "heat_carriers_along_the_best_direction": {"median_speed_km_per_s": 2.5, "median_lifetime_ps": 2.3, "percent_of_heat_capacity_that_carries_half_the_heat": 3.1}, "heat_carriers_along_the_worst_direction": {"median_speed_km_per_s": 1.7, "median_lifetime_ps": 9.8, "percent_of_heat_capacity_that_carries_half_the_heat": 0.57}, "frequency_below_which_heat_is_carried_cm-1": {"50%": 68, "90%": 247}, "percent_of_heat_by_frequency_cm-1": {"0 to 50": 36, "50 to 100": 21, "100 to 150": 11, "150 to 200": 11, "200 to 250": 12, "250 to 300": 5, "over 300": 5}, "percent_of_heat_by_branch": {"1": 18, "2": 19, "3": 19, "4": 2, "5": 2, "6": 2, "7 to 24": 38}, "modes_that_carry_the_most_heat": [{"branch": 2, "at": "q = (1/9, 1/5, 1/13)", "equivalent_wavevectors": 8, "frequency_cm-1": 38, "speed_km_per_s": 3.6, "lifetime_ps": 41, "percent_of_heat": 3.5}, {"branch": 3, "at": "q = (0, 1/5, 1/13)", "equivalent_wavevectors": 4, "frequency_cm-1": 46, "speed_km_per_s": 6.3, "lifetime_ps": 20, "percent_of_heat": 2.8}, {"branch": 2, "at": "q = (1/9, 1/5, 0)", "equivalent_wavevectors": 4, "frequency_cm-1": 36, "speed_km_per_s": 3.8, "lifetime_ps": 53, "percent_of_heat": 2.8}, {"branch": 3, "at": "q = (0, 1/5, 0)", "equivalent_wavevectors": 2, "frequency_cm-1": 43, "speed_km_per_s": 6.8, "lifetime_ps": 26, "percent_of_heat": 2.4}, {"branch": 3, "at": "q = (1/9, 0, 1/13)", "equivalent_wavevectors": 4, "frequency_cm-1": 50, "speed_km_per_s": 6.2, "lifetime_ps": 16, "percent_of_heat": 2.2}, {"branch": 3, "at": "q = (1/9, 0, 0)", "equivalent_wavevectors": 2, "frequency_cm-1": 48, "speed_km_per_s": 6.6, "lifetime_ps": 22, "percent_of_heat": 2.1}, {"branch": 3, "at": "q = (0, 0, 1/13)", "equivalent_wavevectors": 2, "frequency_cm-1": 23, "speed_km_per_s": 3.5, "lifetime_ps": 71, "percent_of_heat": 1.8}, {"branch": 2, "at": "q = (1/9, 1/5, 2/13)", "equivalent_wavevectors": 8, "frequency_cm-1": 42, "speed_km_per_s": 2.9, "lifetime_ps": 24, "percent_of_heat": 1.1}], "heat_capacity_weighted_anharmonic_linewidth_percent_of_frequency": 2.8, "cubic_forces_at_classical_thermal_displacements_percent_of_harmonic": 20, "four_phonon_percent_of_heat_carrying_phonons_scattering": 8, "tunnelling_percent_of_conductivity": 7}, "ground_state": {"method": "r²SCAN", "program": "dft", "energy_above_hull_meV_per_atom": 11, "magnetic_order": "antiferromagnetic"}, "notes_on_the_results": {"notes": ["The conductivity would be 8% higher without four-phonon scattering, and unchanged in the relaxation-time approximation.", "Our own correction for the longest sound waves, which phono3py's mesh samples poorly, gives 9% of the conductivity.", "A separate calculation of its harmonic spectrum, by frozen waves, found no imaginary mode at its own wavevectors.", "The remaining notes are on the crystal's structure and ground state.", "Learned potentials relaxed some other structures of this formula and put them higher, and DFT didn't calculate them, so one may still be lower.", "Without a U, the gap in r²SCAN of a compound with moments on an open d shell can be several times too narrow."]}, "run_times": {"this_property": ["Drawing of randomly displaced supercells: 1 s on 4 vCPUs (AMD EPYC).", "r²SCAN single point, 72 runs (spin-polarised): from 40 s (48 atoms, 6 k-points) to 15 min (80 atoms, 18 k-points) on 16 vCPUs, summing to 3.1 h.", "PBEsol+U single point, 6 runs (16 atoms, spin-polarised): from 6 s (24 k-points, light settings) to 80 s (192 k-points) on 4 vCPUs, summing to 2.5 min.", "PBEsol+U search for the lowest filling of the orbitals, 2 runs (16 atoms, 18 k-points, spin-polarised, light settings): 4 to 10 s each on 4 vCPUs (AMD EPYC).", "PBEsol+U relaxation (16 atoms, 108 k-points, spin-polarised, 7 steps): 50 s on 16 vCPUs (AMD EPYC).", "PBEsol+U single point with band energies, 3 runs (16 atoms, 180 k-points, spin-polarised): from 22 s (bands at 26 k-points) to 32 s (bands at 99 k-points) on 16 vCPUs (AMD EPYC), summing to 80 s.", "PBEsol+U DFPT permittivity and Born charges with their ground state (16 atoms, 96 k-points, 672-point k-mesh for the field's response in a reduced basis, spin-polarised): 4.4 min on 32 vCPUs (AMD EPYC).", "phono3py and FourPhonon, phonon Boltzmann transport with three-phonon scattering and randomly sampled four-phonon processes, after a fit of force constants to given forces (8 atoms, 1,170 three-phonon q-points): 2.7 min on 16 vCPUs (Intel Xeon).", "Together these used 54 vCPU-hours."]}}